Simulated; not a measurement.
{"material": "amorphous Si₀.₆Sr₀.₄O₁.₆ on GaN", "family": "amorphous insulators on GaN and silicon carbide", "design": {"channel": "GaN", "host": "Si", "guest": "Sr", "share": 0.4, "nitrogen": 0}, "what": "one periodic stack of amorphous Si₀.₆Sr₀.₄O₁.₆ and GaN(0001), with two interfaces", "formula": "Ga120Sr18H18N120O81Si27", "method": "Quenched from the melt with the learned potential PET-MAD, and partly relaxed in r²SCAN with the channel's inner planes held. The barriers use this stack's line-up, HSE06 edges for the channel, and dielectric-dependent PBE0 edges for the vibrating glass. The channel is two mirrored halves, whose backs are capped with hydrogen and face each other across a gap.", "check_against_measurements": {"summary": "Barriers for holes were compared with 18 photoemission values from three groups, mostly of simple oxides on GaN. A change of insulator within one group's values was 0.63 eV off, against 1.03 eV for predicting no change, but among the metal oxides alone it was hardly better than predicting no change. Barriers for electrons failed the same check (1.6 eV off, no better than no change), and oxynitrides, the interface's own dipole and the other properties are unchecked.", "properties": {"barrier for holes": {"bar": "missed, with an error in a change of 0.63 eV, where 0.5 was allowed and predicting no change gives 1.03", "least_change_taken_as_resolved": "0.65 eV"}}, "failed": {"barrier for electrons": "an error in a change of 1.63 eV, against a bar of 0.50 and 1.60 for predicting no change"}}, "known_limit": "Against 12 measured cases on GaN and SiC, ten of this method's conduction edges were within about 0.8 eV, as often high as low. MgO's was about 3 eV too low, and that of an oxide of Al and Ti 1.5 eV too high. So a change in the barrier for electrons between insulators was no better than predicting none.", "caveats": ["By our own rule, a cell is partly crystallised if its cations' strongest Bragg peak is over half a perfect crystal's. Glassy ones have 0.15 to 0.4 of it, and some lie between.", "The hybrid's gaps of these glasses can miss those of real films by about 2 eV either way. Silica's is 9.9 eV against a measured 8.9 (Afanas'ev and Stesmans, 2000), and MgO's barriers on GaN are 2.3 eV for holes and 0.1 for electrons, against a measured 1.2 and 2.8 (Supardan and colleagues, 2019)."], "against_photoemission": "This very pair wasn't compared. In the check's SiO₂ on GaN, the barrier for holes is within 0.1 eV of the median of 2 series of measurements (whose values span 1.2 eV). This design may miss by another amount.", "quench_ps": 13.8, "partly_crystallised": false, "strongest_bragg_peak_of_the_cations": 0.238, "barriers_ev": {"electrons": 2.522, "holes": 2.041}, "r2scan_gap_at_one_k_point_ev": 2.292, "largest_force_left_ev_angstrom": 0.082, "structure_from_learned_potential": {"lattice_angstrom": [[9.567, 5.524, 0.0], [-9.567, 5.524, 0.0], [0.0, 0.0, 49.305]], "sites_fractional": [["Ga", 0.0251, 0.5084, 0.5682], ["Ga", 0.1691, 0.8355, 0.5668], ["Ga", 0.0032, 0.999, 0.5677], ["Ga", 0.1747, 0.337, 0.5706], ["Ga", 0.318, 0.6539, 0.5675], ["Ga", 0.3383, 0.1682, 0.5693], ["Ga", 0.5005, 0.507, 0.568], ["Ga", 0.6679, 0.8332, 0.5701], ["Ga", 0.5022, 0.9988, 0.57], ["Ga", 0.6688, 0.3367, 0.5705], ["Ga", 0.8404, 0.6686, 0.5691], ["Ga", 0.8342, 0.1667, 0.5681], ["N", 0.1701, 0.677, 0.5521], ["N", 0.3382, 0.0012, 0.5561], ["N", 0.1702, 0.1675, 0.5565], ["N", 0.3331, 0.4977, 0.5543], ["N", 0.4955, 0.8252, 0.5575], ["N", 0.5037, 0.3401, 0.5563], ["N", 0.6725, 0.6691, 0.557], ["N", 0.8346, 0.9987, 0.5559], ["N", 0.6673, 0.1692, 0.5564], ["N", 0.8444, 0.5006, 0.5586], ["N", 0.0015, 0.8338, 0.5545], ["N", 0.0042, 0.3306, 0.5568], ["Ga", 0.167, 0.668, 0.5144], ["Ga", 0.3343, 0.0001, 0.5165], ["Ga", 0.1675, 0.1672, 0.5168], ["Ga", 0.3328, 0.4992, 0.5157], ["Ga", 0.4991, 0.832, 0.5172], ["Ga", 0.5004, 0.3341, 0.5167], ["Ga", 0.6676, 0.6674, 0.5167], ["Ga", 0.8334, 0.9994, 0.5164], ["Ga", 0.6663, 0.1671, 0.5167], ["Ga", 0.835, 0.4999, 0.5174], ["Ga", 0.0002, 0.8332, 0.5157], ["Ga", 0.001, 0.3327, 0.5167], ["N", 0.0, 0.5, 0.5034], ["N", 0.1667, 0.8333, 0.5034], ["N", 0.0, 0.0, 0.5034], ["N", 0.1667, 0.3333, 0.5034], ["N", 0.3333, 0.6667, 0.5034], ["N", 0.3333, 0.1667, 0.5034], ["N", 0.5, 0.5, 0.5034], ["N", 0.6667, 0.8333, 0.5034], ["N", 0.5, 0.0, 0.5034], ["N", 0.6667, 0.3333, 0.5034], ["N", 0.8333, 0.6667, 0.5034], ["N", 0.8333, 0.1667, 0.5034], ["Ga", 0.0, 0.5, 0.4637], ["Ga", 0.1667, 0.8333, 0.4637], ["Ga", 0.0, 0.0, 0.4637], ["Ga", 0.1667, 0.3333, 0.4637], ["Ga", 0.3333, 0.6667, 0.4637], ["Ga", 0.3333, 0.1667, 0.4637], ["Ga", 0.5, 0.5, 0.4637], ["Ga", 0.6667, 0.8333, 0.4637], ["Ga", 0.5, 0.0, 0.4637], ["Ga", 0.6667, 0.3333, 0.4637], ["Ga", 0.8333, 0.6667, 0.4637], ["Ga", 0.8333, 0.1667, 0.4637], ["N", 0.1667, 0.6667, 0.4507], ["N", 0.3333, 1.0, 0.4507], ["N", 0.1667, 0.1667, 0.4507], ["N", 0.3333, 0.5, 0.4507], ["N", 0.5, 0.8333, 0.4507], ["N", 0.5, 0.3333, 0.4507], ["N", 0.6667, 0.6667, 0.4507], ["N", 0.8333, 1.0, 0.4507], ["N", 0.6667, 0.1667, 0.4507], ["N", 0.8333, 0.5, 0.4507], ["N", 0.0, 0.8333, 0.4507], ["N", 1.0, 0.3333, 0.4507], ["Ga", 0.1667, 0.6667, 0.411], ["Ga", 0.3333, 1.0, 0.411], ["Ga", 0.1667, 0.1667, 0.411], ["Ga", 0.3333, 0.5, 0.411], ["Ga", 0.5, 0.8333, 0.411], ["Ga", 0.5, 0.3333, 0.411], ["Ga", 0.6667, 0.6667, 0.411], ["Ga", 0.8333, 1.0, 0.411], ["Ga", 0.6667, 0.1667, 0.411], ["Ga", 0.8333, 0.5, 0.411], ["Ga", 0.0, 0.8333, 0.411], ["Ga", 1.0, 0.3333, 0.411], ["N", 0.0, 0.5, 0.3981], ["N", 0.1667, 0.8333, 0.3981], ["N", 0.0, 0.0, 0.3981], ["N", 0.1667, 0.3333, 0.3981], ["N", 0.3333, 0.6667, 0.3981], ["N", 0.3333, 0.1667, 0.3981], ["N", 0.5, 0.5, 0.3981], ["N", 0.6667, 0.8333, 0.3981], ["N", 0.5, 0.0, 0.3981], ["N", 0.6667, 0.3333, 0.3981], ["N", 0.8333, 0.6667, 0.3981], ["N", 0.8333, 0.1667, 0.3981], ["Ga", 0.0, 0.5, 0.3584], ["Ga", 0.1667, 0.8333, 0.3584], ["Ga", 0.0, 0.0, 0.3584], ["Ga", 0.1667, 0.3333, 0.3584], ["Ga", 0.3333, 0.6667, 0.3584], ["Ga", 0.3333, 0.1667, 0.3584], ["Ga", 0.5, 0.5, 0.3584], ["Ga", 0.6667, 0.8333, 0.3584], ["Ga", 0.5, 0.0, 0.3584], ["Ga", 0.6667, 0.3333, 0.3584], ["Ga", 0.8333, 0.6667, 0.3584], ["Ga", 0.8333, 0.1667, 0.3584], ["N", 0.1667, 0.6667, 0.3454], ["N", 0.3333, 1.0, 0.3454], ["N", 0.1667, 0.1667, 0.3454], ["N", 0.3333, 0.5, 0.3454], ["N", 0.5, 0.8333, 0.3454], ["N", 0.5, 0.3333, 0.3454], ["N", 0.6667, 0.6667, 0.3454], ["N", 0.8333, 1.0, 0.3454], ["N", 0.6667, 0.1667, 0.3454], ["N", 0.8333, 0.5, 0.3454], ["N", 0.0, 0.8333, 0.3454], ["N", 1.0, 0.3333, 0.3454], ["H", 0.3333, 1.0, 0.3247], ["H", 0.1667, 0.1667, 0.3247], ["H", 0.3333, 0.5, 0.3247], ["H", 0.5, 0.8333, 0.3247], ["H", 0.6667, 0.6667, 0.3247], ["H", 0.6667, 0.1667, 0.3247], ["H", 0.8333, 0.5, 0.3247], ["H", 0.0, 0.8333, 0.3247], ["H", 1.0, 0.3333, 0.3247], ["Ga", 0.994, 0.4965, 0.0028], ["Ga", 0.161, 0.8256, 0.0019], ["Ga", 0.0087, 0.998, 0.9995], ["Ga", 0.1633, 0.3343, 0.9978], ["Ga", 0.3301, 0.6647, 0.0006], ["Ga", 0.3339, 0.1676, 0.0003], ["Ga", 0.4971, 0.5009, 0.0011], ["Ga", 0.6624, 0.8315, 0.0007], ["Ga", 0.4938, 0.9987, 0.9993], ["Ga", 0.6648, 0.3347, 0.9996], ["Ga", 0.829, 0.6709, 0.9983], ["Ga", 0.8301, 0.1669, 0.9997], ["N", 0.1645, 0.6616, 0.0138], ["N", 0.3278, 0.9973, 0.013], ["N", 0.168, 0.1691, 0.0126], ["N", 0.3291, 0.4982, 0.0134], ["N", 0.4956, 0.8349, 0.0134], ["N", 0.5, 0.3355, 0.0129], ["N", 0.6634, 0.6669, 0.0137], ["N", 0.8361, 0.9996, 0.0103], ["N", 0.6618, 0.1643, 0.0128], ["N", 0.8287, 0.5046, 0.0131], ["N", 0.9963, 0.8302, 0.0138], ["N", 0.9961, 0.3288, 0.0138], ["Ga", 0.167, 0.666, 0.0532], ["Ga", 0.3331, 1.0, 0.0526], ["Ga", 0.1671, 0.1676, 0.0521], ["Ga", 0.3323, 0.4992, 0.0525], ["Ga", 0.4992, 0.8337, 0.0527], ["Ga", 0.5004, 0.3339, 0.0526], ["Ga", 0.6668, 0.6665, 0.0527], ["Ga", 0.8343, 0.0003, 0.0517], ["Ga", 0.6661, 0.1663, 0.0523], ["Ga", 0.8321, 0.5012, 0.0525], ["Ga", 0.9988, 0.8326, 0.0528], ["Ga", 0.0002, 0.3322, 0.0528], ["N", 0.0, 0.5, 0.0657], ["N", 0.1667, 0.8333, 0.0657], ["N", 0.0, 0.0, 0.0657], ["N", 0.1667, 0.3333, 0.0657], ["N", 0.3333, 0.6667, 0.0657], ["N", 0.3333, 0.1667, 0.0657], ["N", 0.5, 0.5, 0.0657], ["N", 0.6667, 0.8333, 0.0657], ["N", 0.5, 0.0, 0.0657], ["N", 0.6667, 0.3333, 0.0657], ["N", 0.8333, 0.6667, 0.0657], ["N", 0.8333, 0.1667, 0.0657], ["Ga", 0.0, 0.5, 0.1054], ["Ga", 0.1667, 0.8333, 0.1054], ["Ga", 0.0, 0.0, 0.1054], ["Ga", 0.1667, 0.3333, 0.1054], ["Ga", 0.3333, 0.6667, 0.1054], ["Ga", 0.3333, 0.1667, 0.1054], ["Ga", 0.5, 0.5, 0.1054], ["Ga", 0.6667, 0.8333, 0.1054], ["Ga", 0.5, 0.0, 0.1054], ["Ga", 0.6667, 0.3333, 0.1054], ["Ga", 0.8333, 0.6667, 0.1054], ["Ga", 0.8333, 0.1667, 0.1054], ["N", 0.1667, 0.6667, 0.1183], ["N", 0.3333, 1.0, 0.1183], ["N", 0.1667, 0.1667, 0.1183], ["N", 0.3333, 0.5, 0.1183], ["N", 0.5, 0.8333, 0.1183], ["N", 0.5, 0.3333, 0.1183], ["N", 0.6667, 0.6667, 0.1183], ["N", 0.8333, 1.0, 0.1183], ["N", 0.6667, 0.1667, 0.1183], ["N", 0.8333, 0.5, 0.1183], ["N", 0.0, 0.8333, 0.1183], ["N", 1.0, 0.3333, 0.1183], ["Ga", 0.1667, 0.6667, 0.158], ["Ga", 0.3333, 1.0, 0.158], ["Ga", 0.1667, 0.1667, 0.158], ["Ga", 0.3333, 0.5, 0.158], ["Ga", 0.5, 0.8333, 0.158], ["Ga", 0.5, 0.3333, 0.158], ["Ga", 0.6667, 0.6667, 0.158], ["Ga", 0.8333, 1.0, 0.158], ["Ga", 0.6667, 0.1667, 0.158], ["Ga", 0.8333, 0.5, 0.158], ["Ga", 0.0, 0.8333, 0.158], ["Ga", 1.0, 0.3333, 0.158], ["N", 0.0, 0.5, 0.171], ["N", 0.1667, 0.8333, 0.171], ["N", 0.0, 0.0, 0.171], ["N", 0.1667, 0.3333, 0.171], ["N", 0.3333, 0.6667, 0.171], ["N", 0.3333, 0.1667, 0.171], ["N", 0.5, 0.5, 0.171], ["N", 0.6667, 0.8333, 0.171], ["N", 0.5, 0.0, 0.171], ["N", 0.6667, 0.3333, 0.171], ["N", 0.8333, 0.6667, 0.171], ["N", 0.8333, 0.1667, 0.171], ["Ga", 0.0, 0.5, 0.2107], ["Ga", 0.1667, 0.8333, 0.2107], ["Ga", 0.0, 0.0, 0.2107], ["Ga", 0.1667, 0.3333, 0.2107], ["Ga", 0.3333, 0.6667, 0.2107], ["Ga", 0.3333, 0.1667, 0.2107], ["Ga", 0.5, 0.5, 0.2107], ["Ga", 0.6667, 0.8333, 0.2107], ["Ga", 0.5, 0.0, 0.2107], ["Ga", 0.6667, 0.3333, 0.2107], ["Ga", 0.8333, 0.6667, 0.2107], ["Ga", 0.8333, 0.1667, 0.2107], ["N", 0.1667, 0.6667, 0.2237], ["N", 0.3333, 1.0, 0.2237], ["N", 0.1667, 0.1667, 0.2237], ["N", 0.3333, 0.5, 0.2237], ["N", 0.5, 0.8333, 0.2237], ["N", 0.5, 0.3333, 0.2237], ["N", 0.6667, 0.6667, 0.2237], ["N", 0.8333, 1.0, 0.2237], ["N", 0.6667, 0.1667, 0.2237], ["N", 0.8333, 0.5, 0.2237], ["N", 0.0, 0.8333, 0.2237], ["N", 1.0, 0.3333, 0.2237], ["H", 0.3333, 1.0, 0.2444], ["H", 0.1667, 0.1667, 0.2444], ["H", 0.3333, 0.5, 0.2444], ["H", 0.5, 0.8333, 0.2444], ["H", 0.6667, 0.6667, 0.2444], ["H", 0.6667, 0.1667, 0.2444], ["H", 0.8333, 0.5, 0.2444], ["H", 0.0, 0.8333, 0.2444], ["H", 1.0, 0.3333, 0.2444], ["O", 0.1286, 0.3333, 0.849], ["Sr", 0.4408, 0.2887, 0.6867], ["O", 0.7071, 0.81, 0.684], ["O", 0.7322, 0.6554, 0.9104], ["O", 0.4705, 0.9996, 0.9614], ["Si", 0.8286, 0.3361, 0.9522], ["O", 0.9579, 0.209, 0.8886], ["Si", 0.832, 0.7763, 0.9323], ["O", 0.6969, 0.1621, 0.7045], ["O", 0.9919, 0.815, 0.9232], ["Si", 0.0166, 0.8338, 0.6168], ["O", 0.0324, 0.7839, 0.8018], ["O", 0.8173, 0.183, 0.9615], ["O", 0.8344, 0.8559, 0.735], ["Si", 0.2439, 0.6331, 0.7092], ["Si", 0.7666, 0.5441, 0.711], ["Si", 0.576, 0.6083, 0.8991], ["O", 0.157, 0.3311, 0.9614], ["O", 0.7741, 0.2378, 0.7571], ["Si", 0.3727, 0.6083, 0.7591], ["O", 0.8409, 0.3327, 0.8597], ["O", 0.2885, 0.6509, 0.782], ["Sr", 0.6304, 0.3395, 0.7669], ["Sr", 0.9896, 0.1401, 0.9346], ["O", 0.6672, 0.7508, 0.8195], ["O", 0.4537, 0.3739, 0.6372], ["Si", 0.4865, 0.6632, 0.9534], ["Sr", 0.55, 0.9202, 0.689], ["Si", 0.1296, 0.2946, 0.8812], ["O", 0.6857, 0.8633, 0.608], ["Sr", 0.1758, 0.6404, 0.6367], ["O", 0.2014, 0.4233, 0.9016], ["Sr", 0.3352, 0.3332, 0.9312], ["O", 0.2494, 0.7613, 0.8255], ["Si", 0.1821, 0.3969, 0.6701], ["O", 0.4745, 0.5553, 0.6039], ["O", 0.6452, 0.5925, 0.7166], ["O", 0.7156, 0.4421, 0.6857], ["O", 0.8834, 0.7128, 0.7016], ["O", 0.1374, 0.8042, 0.6042], ["O", 0.2835, 0.7354, 0.683], ["O", 0.5538, 0.4912, 0.8349], ["O", 0.3724, 0.1578, 0.605], ["O", 0.5132, 0.8567, 0.8033], ["O", 0.1797, 0.1842, 0.8891], ["O", 0.6945, 0.9827, 0.7373], ["Sr", 0.7687, 0.2797, 0.6626], ["Sr", 0.9411, 0.9292, 0.8252], ["Si", 0.7595, 0.7567, 0.7086], ["O", 0.0633, 0.1738, 0.8054], ["Sr", 0.6863, 0.6822, 0.6396], ["O", 0.7775, 0.925, 0.7819], ["Sr", 0.0055, 0.1336, 0.6376], ["O", 0.6485, 0.3502, 0.6073], ["Si", 0.8326, 0.987, 0.7504], ["O", 0.1078, 0.8649, 0.8511], ["O", 0.2537, 0.9819, 0.9297], ["O", 0.2216, 0.9631, 0.7428], ["O", 0.2837, 0.443, 0.757], ["O", 0.6818, 0.0828, 0.8828], ["O", 0.3803, 0.6864, 0.7299], ["O", 0.1889, 0.2564, 0.6714], ["Si", 0.5505, 0.3421, 0.8282], ["Si", 0.0117, 0.2508, 0.8253], ["O", 0.9812, 0.5844, 0.8368], ["O", 0.5091, 0.0605, 0.7449], ["Si", 0.3766, 0.0707, 0.7312], ["O", 0.21, 0.4763, 0.6992], ["O", 0.4175, 0.2329, 0.7367], ["O", 0.959, 0.3581, 0.8125], ["O", 0.8139, 0.7137, 0.9628], ["Si", 0.5015, 0.2587, 0.6242], ["O", 0.0421, 0.3817, 0.6561], ["Sr", 0.1325, 0.5435, 0.9313], ["O", 0.0701, 0.9992, 0.9633], ["Sr", 0.6291, 0.9756, 0.9261], ["O", 0.8629, 0.3614, 0.9208], ["O", 0.6886, 0.3343, 0.9627], ["O", 0.7247, 0.3941, 0.8188], ["Sr", 0.1428, 0.8591, 0.6913], ["O", 0.4991, 0.6693, 0.9201], ["O", 0.3156, 0.506, 0.6485], ["Si", 0.1074, 0.893, 0.9466], ["O", 0.817, 0.5148, 0.7391], ["O", 0.3402, 0.656, 0.9622], ["O", 0.4964, 0.1506, 0.917], ["O", 0.8116, 0.9083, 0.9276], ["O", 0.375, 0.0441, 0.6989], ["O", 0.5114, 0.2462, 0.8543], ["Si", 0.5433, 0.629, 0.8392], ["O", 0.61, 0.81, 0.9647], ["Si", 0.8753, 0.4201, 0.8312], ["Sr", 0.0212, 0.3676, 0.7501], ["O", 0.1309, 0.7876, 0.9654], ["O", 0.824, 0.1433, 0.6054], ["O", 0.869, 0.1258, 0.8408], ["O", 0.0241, 0.9768, 0.6049], ["Sr", 0.2439, 0.2153, 0.7712], ["O", 0.3985, 0.624, 0.8294], ["O", 0.2181, 0.319, 0.6072], ["O", 0.8628, 0.7021, 0.6066], ["Si", 0.6747, 0.1222, 0.7359], ["O", 0.9663, 0.465, 0.9666], ["O", 0.4589, 0.2806, 0.8013], ["O", 0.5388, 0.9937, 0.6063], ["O", 0.9787, 0.1256, 0.749], ["O", 0.0238, 0.8368, 0.649], ["O", 0.3792, 0.1845, 0.9637], ["Si", 0.0935, 0.7515, 0.829], ["O", 0.583, 0.6844, 0.8701], ["O", 0.5358, 0.6828, 0.7706], ["O", 0.113, 0.6196, 0.7257], ["O", 0.1735, 0.5465, 0.5944], ["O", 0.4913, 0.5262, 0.9636], ["O", 0.5268, 0.1955, 0.6509], ["Si", 0.6226, 0.8082, 0.7924], ["Sr", 0.0255, 0.7393, 0.7552], ["Si", 0.357, 0.4329, 0.6234], ["O", 0.7061, 0.0275, 0.65], ["Si", 0.8256, 0.1791, 0.8691], ["O", 0.5029, 0.4444, 0.8971], ["Sr", 0.3023, 0.0608, 0.8772], ["Si", 0.4103, 0.0846, 0.9441], ["Sr", 0.6695, 0.3528, 0.8946], ["Si", 0.6813, 0.0055, 0.618], ["Si", 0.3566, 0.7234, 0.8112]]}, "structure_after_r2scan": {"lattice_angstrom": [[9.567, 5.524, 0.0], [-9.567, 5.524, 0.0], [0.0, 0.0, 49.305]], "sites_fractional": [["Ga", 0.0248, 0.5075, 0.5683], ["Ga", 0.1684, 0.8346, 0.5679], ["Ga", 0.0035, 0.9994, 0.5671], ["Ga", 0.1757, 0.3364, 0.5707], ["Ga", 0.3183, 0.6539, 0.5677], ["Ga", 0.3393, 0.168, 0.5697], ["Ga", 0.501, 0.5068, 0.5678], ["Ga", 0.6681, 0.8325, 0.5697], ["Ga", 0.5027, 0.9983, 0.5703], ["Ga", 0.6693, 0.3367, 0.5702], ["Ga", 0.8401, 0.6681, 0.569], ["Ga", 0.8343, 0.1661, 0.5688], ["N", 0.17, 0.677, 0.5525], ["N", 0.3378, 0.0001, 0.5567], ["N", 0.1718, 0.1677, 0.5564], ["N", 0.3333, 0.4979, 0.5544], ["N", 0.4956, 0.825, 0.5574], ["N", 0.5039, 0.3397, 0.5563], ["N", 0.6726, 0.6687, 0.5567], ["N", 0.8347, 0.9992, 0.5558], ["N", 0.6678, 0.1687, 0.5566], ["N", 0.8447, 0.5007, 0.5584], ["N", 0.0022, 0.8332, 0.5546], ["N", 0.0045, 0.3298, 0.5571], ["Ga", 0.1672, 0.6684, 0.5146], ["Ga", 0.3341, 0.9997, 0.5168], ["Ga", 0.168, 0.1675, 0.5168], ["Ga", 0.3328, 0.4993, 0.5157], ["Ga", 0.4989, 0.832, 0.5172], ["Ga", 0.5003, 0.3341, 0.5167], ["Ga", 0.6676, 0.6674, 0.5166], ["Ga", 0.8334, 0.9998, 0.5164], ["Ga", 0.6664, 0.167, 0.5169], ["Ga", 0.8351, 0.5, 0.5174], ["Ga", 0.0005, 0.8331, 0.5158], ["Ga", 0.0009, 0.3324, 0.5168], ["N", 0.0, 0.5, 0.5034], ["N", 0.1667, 0.8333, 0.5034], ["N", 0.0, 0.0, 0.5034], ["N", 0.1667, 0.3333, 0.5034], ["N", 0.3333, 0.6667, 0.5034], ["N", 0.3333, 0.1667, 0.5034], ["N", 0.5, 0.5, 0.5034], ["N", 0.6667, 0.8333, 0.5034], ["N", 0.5, 0.0, 0.5034], ["N", 0.6667, 0.3333, 0.5034], ["N", 0.8333, 0.6667, 0.5034], ["N", 0.8333, 0.1667, 0.5034], ["Ga", 0.0, 0.5, 0.4637], ["Ga", 0.1667, 0.8333, 0.4637], ["Ga", 0.0, 0.0, 0.4637], ["Ga", 0.1667, 0.3333, 0.4637], ["Ga", 0.3333, 0.6667, 0.4637], ["Ga", 0.3333, 0.1667, 0.4637], ["Ga", 0.5, 0.5, 0.4637], ["Ga", 0.6667, 0.8333, 0.4637], ["Ga", 0.5, 0.0, 0.4637], ["Ga", 0.6667, 0.3333, 0.4637], ["Ga", 0.8333, 0.6667, 0.4637], ["Ga", 0.8333, 0.1667, 0.4637], ["N", 0.1667, 0.6667, 0.4507], ["N", 0.3333, 1.0, 0.4507], ["N", 0.1667, 0.1667, 0.4507], ["N", 0.3333, 0.5, 0.4507], ["N", 0.5, 0.8333, 0.4507], ["N", 0.5, 0.3333, 0.4507], ["N", 0.6667, 0.6667, 0.4507], ["N", 0.8333, 1.0, 0.4507], ["N", 0.6667, 0.1667, 0.4507], ["N", 0.8333, 0.5, 0.4507], ["N", 0.0, 0.8333, 0.4507], ["N", 1.0, 0.3333, 0.4507], ["Ga", 0.1667, 0.6667, 0.411], ["Ga", 0.3333, 1.0, 0.411], ["Ga", 0.1667, 0.1667, 0.411], ["Ga", 0.3333, 0.5, 0.411], ["Ga", 0.5, 0.8333, 0.411], ["Ga", 0.5, 0.3333, 0.411], ["Ga", 0.6667, 0.6667, 0.411], ["Ga", 0.8333, 1.0, 0.411], ["Ga", 0.6667, 0.1667, 0.411], ["Ga", 0.8333, 0.5, 0.411], ["Ga", 0.0, 0.8333, 0.411], ["Ga", 1.0, 0.3333, 0.411], ["N", 0.0, 0.5, 0.3981], ["N", 0.1667, 0.8333, 0.3981], ["N", 0.0, 0.0, 0.3981], ["N", 0.1667, 0.3333, 0.3981], ["N", 0.3333, 0.6667, 0.3981], ["N", 0.3333, 0.1667, 0.3981], ["N", 0.5, 0.5, 0.3981], ["N", 0.6667, 0.8333, 0.3981], ["N", 0.5, 0.0, 0.3981], ["N", 0.6667, 0.3333, 0.3981], ["N", 0.8333, 0.6667, 0.3981], ["N", 0.8333, 0.1667, 0.3981], ["Ga", 0.0, 0.5, 0.3584], ["Ga", 0.1667, 0.8333, 0.3584], ["Ga", 0.0, 0.0, 0.3584], ["Ga", 0.1667, 0.3333, 0.3584], ["Ga", 0.3333, 0.6667, 0.3584], ["Ga", 0.3333, 0.1667, 0.3584], ["Ga", 0.5, 0.5, 0.3584], ["Ga", 0.6667, 0.8333, 0.3584], ["Ga", 0.5, 0.0, 0.3584], ["Ga", 0.6667, 0.3333, 0.3584], ["Ga", 0.8333, 0.6667, 0.3584], ["Ga", 0.8333, 0.1667, 0.3584], ["N", 0.1667, 0.6667, 0.3454], ["N", 0.3333, 1.0, 0.3454], ["N", 0.1667, 0.1667, 0.3454], ["N", 0.3333, 0.5, 0.3454], ["N", 0.5, 0.8333, 0.3454], ["N", 0.5, 0.3333, 0.3454], ["N", 0.6667, 0.6667, 0.3454], ["N", 0.8333, 1.0, 0.3454], ["N", 0.6667, 0.1667, 0.3454], ["N", 0.8333, 0.5, 0.3454], ["N", 0.0, 0.8333, 0.3454], ["N", 1.0, 0.3333, 0.3454], ["H", 0.3333, 1.0, 0.3247], ["H", 0.1667, 0.1667, 0.3247], ["H", 0.3333, 0.5, 0.3247], ["H", 0.5, 0.8333, 0.3247], ["H", 0.6667, 0.6667, 0.3247], ["H", 0.6667, 0.1667, 0.3247], ["H", 0.8333, 0.5, 0.3247], ["H", 0.0, 0.8333, 0.3247], ["H", 1.0, 0.3333, 0.3247], ["Ga", 0.994, 0.497, 0.0028], ["Ga", 0.1606, 0.826, 0.0017], ["Ga", 0.0087, 0.9986, 0.9996], ["Ga", 0.163, 0.334, 0.9983], ["Ga", 0.3296, 0.6649, 0.0008], ["Ga", 0.3336, 0.1682, 0.0004], ["Ga", 0.497, 0.5019, 0.0011], ["Ga", 0.6619, 0.8324, 0.0008], ["Ga", 0.4935, 0.9994, 0.9992], ["Ga", 0.665, 0.3354, 0.9998], ["Ga", 0.8284, 0.6716, 0.9983], ["Ga", 0.8301, 0.168, 0.9996], ["N", 0.1642, 0.6623, 0.0137], ["N", 0.3276, 0.9977, 0.0129], ["N", 0.168, 0.1688, 0.0128], ["N", 0.3292, 0.4989, 0.0135], ["N", 0.4951, 0.8356, 0.0134], ["N", 0.5001, 0.3363, 0.0129], ["N", 0.6635, 0.6679, 0.0136], ["N", 0.8361, 0.0004, 0.0103], ["N", 0.6617, 0.1647, 0.0127], ["N", 0.8289, 0.5054, 0.013], ["N", 0.9961, 0.8304, 0.0137], ["N", 0.9958, 0.3295, 0.0139], ["Ga", 0.1669, 0.6661, 0.0532], ["Ga", 0.3331, 1.0, 0.0525], ["Ga", 0.1671, 0.1676, 0.0523], ["Ga", 0.3323, 0.4993, 0.0526], ["Ga", 0.499, 0.8339, 0.0527], ["Ga", 0.5005, 0.3341, 0.0525], ["Ga", 0.6668, 0.6666, 0.0527], ["Ga", 0.8343, 0.0005, 0.0518], ["Ga", 0.6659, 0.1663, 0.0523], ["Ga", 0.8322, 0.5014, 0.0524], ["Ga", 0.9987, 0.8325, 0.0528], ["Ga", 0.0001, 0.3323, 0.0528], ["N", 0.0, 0.5, 0.0657], ["N", 0.1667, 0.8333, 0.0657], ["N", 0.0, 0.0, 0.0657], ["N", 0.1667, 0.3333, 0.0657], ["N", 0.3333, 0.6667, 0.0657], ["N", 0.3333, 0.1667, 0.0657], ["N", 0.5, 0.5, 0.0657], ["N", 0.6667, 0.8333, 0.0657], ["N", 0.5, 0.0, 0.0657], ["N", 0.6667, 0.3333, 0.0657], ["N", 0.8333, 0.6667, 0.0657], ["N", 0.8333, 0.1667, 0.0657], ["Ga", 0.0, 0.5, 0.1054], ["Ga", 0.1667, 0.8333, 0.1054], ["Ga", 0.0, 0.0, 0.1054], ["Ga", 0.1667, 0.3333, 0.1054], ["Ga", 0.3333, 0.6667, 0.1054], ["Ga", 0.3333, 0.1667, 0.1054], ["Ga", 0.5, 0.5, 0.1054], ["Ga", 0.6667, 0.8333, 0.1054], ["Ga", 0.5, 0.0, 0.1054], ["Ga", 0.6667, 0.3333, 0.1054], ["Ga", 0.8333, 0.6667, 0.1054], ["Ga", 0.8333, 0.1667, 0.1054], ["N", 0.1667, 0.6667, 0.1183], ["N", 0.3333, 1.0, 0.1183], ["N", 0.1667, 0.1667, 0.1183], ["N", 0.3333, 0.5, 0.1183], ["N", 0.5, 0.8333, 0.1183], ["N", 0.5, 0.3333, 0.1183], ["N", 0.6667, 0.6667, 0.1183], ["N", 0.8333, 1.0, 0.1183], ["N", 0.6667, 0.1667, 0.1183], ["N", 0.8333, 0.5, 0.1183], ["N", 0.0, 0.8333, 0.1183], ["N", 1.0, 0.3333, 0.1183], ["Ga", 0.1667, 0.6667, 0.158], ["Ga", 0.3333, 1.0, 0.158], ["Ga", 0.1667, 0.1667, 0.158], ["Ga", 0.3333, 0.5, 0.158], ["Ga", 0.5, 0.8333, 0.158], ["Ga", 0.5, 0.3333, 0.158], ["Ga", 0.6667, 0.6667, 0.158], ["Ga", 0.8333, 1.0, 0.158], ["Ga", 0.6667, 0.1667, 0.158], ["Ga", 0.8333, 0.5, 0.158], ["Ga", 0.0, 0.8333, 0.158], ["Ga", 1.0, 0.3333, 0.158], ["N", 0.0, 0.5, 0.171], ["N", 0.1667, 0.8333, 0.171], ["N", 0.0, 0.0, 0.171], ["N", 0.1667, 0.3333, 0.171], ["N", 0.3333, 0.6667, 0.171], ["N", 0.3333, 0.1667, 0.171], ["N", 0.5, 0.5, 0.171], ["N", 0.6667, 0.8333, 0.171], ["N", 0.5, 0.0, 0.171], ["N", 0.6667, 0.3333, 0.171], ["N", 0.8333, 0.6667, 0.171], ["N", 0.8333, 0.1667, 0.171], ["Ga", 0.0, 0.5, 0.2107], ["Ga", 0.1667, 0.8333, 0.2107], ["Ga", 0.0, 0.0, 0.2107], ["Ga", 0.1667, 0.3333, 0.2107], ["Ga", 0.3333, 0.6667, 0.2107], ["Ga", 0.3333, 0.1667, 0.2107], ["Ga", 0.5, 0.5, 0.2107], ["Ga", 0.6667, 0.8333, 0.2107], ["Ga", 0.5, 0.0, 0.2107], ["Ga", 0.6667, 0.3333, 0.2107], ["Ga", 0.8333, 0.6667, 0.2107], ["Ga", 0.8333, 0.1667, 0.2107], ["N", 0.1667, 0.6667, 0.2237], ["N", 0.3333, 1.0, 0.2237], ["N", 0.1667, 0.1667, 0.2237], ["N", 0.3333, 0.5, 0.2237], ["N", 0.5, 0.8333, 0.2237], ["N", 0.5, 0.3333, 0.2237], ["N", 0.6667, 0.6667, 0.2237], ["N", 0.8333, 1.0, 0.2237], ["N", 0.6667, 0.1667, 0.2237], ["N", 0.8333, 0.5, 0.2237], ["N", 0.0, 0.8333, 0.2237], ["N", 1.0, 0.3333, 0.2237], ["H", 0.3333, 1.0, 0.2444], ["H", 0.1667, 0.1667, 0.2444], ["H", 0.3333, 0.5, 0.2444], ["H", 0.5, 0.8333, 0.2444], ["H", 0.6667, 0.6667, 0.2444], ["H", 0.6667, 0.1667, 0.2444], ["H", 0.8333, 0.5, 0.2444], ["H", 0.0, 0.8333, 0.2444], ["H", 1.0, 0.3333, 0.2444], ["O", 0.1287, 0.342, 0.8494], ["Sr", 0.4567, 0.2932, 0.6874], ["O", 0.7037, 0.7904, 0.6863], ["O", 0.7299, 0.6581, 0.9101], ["O", 0.4702, 0.0026, 0.9612], ["Si", 0.8294, 0.3381, 0.9521], ["O", 0.9563, 0.2161, 0.8888], ["Si", 0.8308, 0.7771, 0.9323], ["O", 0.6899, 0.1499, 0.7051], ["O", 0.9904, 0.8142, 0.923], ["Si", 0.0119, 0.8359, 0.6169], ["O", 0.0334, 0.7915, 0.8022], ["O", 0.8178, 0.1849, 0.9612], ["O", 0.8295, 0.8435, 0.7372], ["Si", 0.2408, 0.6231, 0.7099], ["Si", 0.7815, 0.5358, 0.7132], ["Si", 0.5732, 0.612, 0.8991], ["O", 0.1557, 0.3268, 0.962], ["O", 0.763, 0.2209, 0.7584], ["Si", 0.3703, 0.6139, 0.7598], ["O", 0.839, 0.3391, 0.86], ["O", 0.2875, 0.6617, 0.782], ["Sr", 0.63, 0.334, 0.7674], ["Sr", 0.991, 0.1418, 0.9343], ["O", 0.6651, 0.7561, 0.8201], ["O", 0.4597, 0.3754, 0.6375], ["Si", 0.485, 0.6658, 0.9535], ["Sr", 0.5458, 0.9053, 0.6901], ["Si", 0.1282, 0.303, 0.8817], ["O", 0.6861, 0.8602, 0.6075], ["Sr", 0.1694, 0.6265, 0.6377], ["O", 0.1995, 0.4318, 0.9021], ["Sr", 0.3339, 0.3378, 0.9316], ["O", 0.248, 0.7674, 0.8263], ["Si", 0.1894, 0.3916, 0.6703], ["O", 0.4773, 0.5542, 0.6039], ["O", 0.6537, 0.5757, 0.7191], ["O", 0.7348, 0.4368, 0.6875], ["O", 0.8926, 0.707, 0.7046], ["O", 0.1341, 0.8044, 0.6058], ["O", 0.2707, 0.7275, 0.6841], ["O", 0.5515, 0.4971, 0.8351], ["O", 0.3777, 0.1598, 0.6053], ["O", 0.5126, 0.8642, 0.804], ["O", 0.1775, 0.192, 0.8898], ["O", 0.69, 0.971, 0.7374], ["Sr", 0.7719, 0.2675, 0.6636], ["Sr", 0.9404, 0.9363, 0.8246], ["Si", 0.7608, 0.7419, 0.711], ["O", 0.0634, 0.1878, 0.8047], ["Sr", 0.6903, 0.6888, 0.6399], ["O", 0.776, 0.9286, 0.7828], ["Sr", 0.008, 0.1255, 0.6385], ["O", 0.653, 0.3522, 0.6071], ["Si", 0.8294, 0.9794, 0.7507], ["O", 0.1077, 0.8746, 0.8514], ["O", 0.2526, 0.9827, 0.9295], ["O", 0.2176, 0.9559, 0.7412], ["O", 0.2823, 0.4484, 0.7586], ["O", 0.6807, 0.0856, 0.8826], ["O", 0.3815, 0.6886, 0.7299], ["O", 0.1979, 0.2518, 0.6715], ["Si", 0.5504, 0.3495, 0.8283], ["Si", 0.0124, 0.2615, 0.8256], ["O", 0.9805, 0.5934, 0.838], ["O", 0.5001, 0.0439, 0.7446], ["Si", 0.3745, 0.0648, 0.7308], ["O", 0.2241, 0.4747, 0.6988], ["O", 0.419, 0.2271, 0.7374], ["O", 0.9597, 0.3695, 0.8128], ["O", 0.8126, 0.7125, 0.9626], ["Si", 0.5079, 0.2612, 0.6244], ["O", 0.0464, 0.3729, 0.657], ["Sr", 0.1306, 0.5574, 0.9307], ["O", 0.0678, 0.9981, 0.9632], ["Sr", 0.6311, 0.9806, 0.9263], ["O", 0.861, 0.3663, 0.9206], ["O", 0.6897, 0.3362, 0.9629], ["O", 0.7251, 0.4034, 0.8191], ["Sr", 0.1441, 0.87, 0.6899], ["O", 0.4978, 0.6734, 0.9202], ["O", 0.3187, 0.5035, 0.6483], ["Si", 0.1062, 0.8936, 0.9464], ["O", 0.8292, 0.5048, 0.7416], ["O", 0.3375, 0.6557, 0.9623], ["O", 0.4947, 0.1556, 0.917], ["O", 0.8121, 0.9101, 0.9277], ["O", 0.3764, 0.0456, 0.6983], ["O", 0.513, 0.2547, 0.8545], ["Si", 0.5401, 0.634, 0.8394], ["O", 0.6088, 0.8125, 0.9648], ["Si", 0.8747, 0.4294, 0.8319], ["Sr", 0.0118, 0.3587, 0.7541], ["O", 0.1306, 0.7884, 0.9651], ["O", 0.8243, 0.141, 0.6063], ["O", 0.8699, 0.1354, 0.8407], ["O", 0.0243, 0.9788, 0.6039], ["Sr", 0.2467, 0.2212, 0.771], ["O", 0.396, 0.6297, 0.8295], ["O", 0.2218, 0.3179, 0.6073], ["O", 0.8609, 0.702, 0.6065], ["Si", 0.6671, 0.1086, 0.7365], ["O", 0.9682, 0.4658, 0.9665], ["O", 0.4588, 0.2859, 0.8015], ["O", 0.5399, 0.9916, 0.6066], ["O", 0.9749, 0.1182, 0.7485], ["O", 0.0069, 0.849, 0.6491], ["O", 0.3768, 0.1857, 0.9637], ["Si", 0.0932, 0.7599, 0.8297], ["O", 0.5784, 0.6887, 0.8703], ["O", 0.5331, 0.6882, 0.7714], ["O", 0.1096, 0.5941, 0.7279], ["O", 0.1734, 0.5463, 0.5947], ["O", 0.4906, 0.5291, 0.9637], ["O", 0.5362, 0.1997, 0.651], ["Si", 0.6203, 0.8134, 0.7931], ["Sr", 0.0408, 0.7313, 0.7566], ["Si", 0.3613, 0.4312, 0.6233], ["O", 0.7029, 0.0121, 0.6505], ["Si", 0.8243, 0.1855, 0.8692], ["O", 0.4987, 0.4481, 0.8971], ["Sr", 0.303, 0.0719, 0.8771], ["Si", 0.4089, 0.087, 0.944], ["Sr", 0.6682, 0.3606, 0.8952], ["Si", 0.6813, 0.0007, 0.6183], ["Si", 0.3555, 0.7312, 0.8115]]}, "definitions": "The barrier for holes is the channel's valence edge less the insulator's, and that for electrons is the insulator's conduction edge less the channel's. By our own rule, the glass's valence edge passes over one filled level for every 20 anions, which in oxides usually puts it 0.2 to 0.7 eV under the highest, and with nitrogen can put it further. Its conduction edge passes over up to as many empty levels that are spread over fewer than ten atoms.", "run_times": ["r²SCAN and HSE06 on the channel's crystal (4 atoms): 11 s on 16 vCPUs (Intel Xeon).", "melt, quench and vibrations of the glass with PET-MAD, 6 runs (112 atoms): 1,061 to 1,990 s each on 4 vCPUs (AMD EPYC, Intel Xeon).", "r²SCAN relaxation of the glass in the DFT code, 6 runs (112 atoms): 178 to 519 s each on 16 vCPUs (AMD EPYC, Intel Xeon).", "levels of the glass in the DFT code, once with HSE06 and twice with dielectric-dependent PBE0, 6 runs (112 atoms): 252 to 807 s each on 16 vCPUs (AMD EPYC).", "melt and quench of the insulator on the channel with PET-MAD, 10 runs (294 atoms): 1,393 to 2,003 s each on 16 vCPUs (AMD EPYC).", "r²SCAN relaxation of the stack in the DFT code, 10 runs (384 atoms): 543 to 762 s each on 16 vCPUs (AMD EPYC, Intel Xeon)."]}